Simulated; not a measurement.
{"formula": "NiSc2GeO6", "space_group": "R3", "property": "altermagnetism and spin splitting", "method": {"name": "r²SCAN+U (U = 2.4 eV on Ni)", "program": "dft", "known_error": "Its classing of a given order agreed with a second analysis for all 137 antiferromagnets in our tests, so it is as sure as the calculated order and structure."}, "notes": ["The remaining notes are on the crystal's structure and ground state.", "In our tests on oxides of divalent Mn or Ni, the gap in r²SCAN with a U was mostly too narrow, by up to 1.8 eV.", "r²SCAN+U can choose the wrong magnetic order, or give one to a crystal that really has none."], "values": {"is_altermagnet": false, "largest_spin_moment_within_a_sphere_μB": 1.69}, "structure": {"cell": {"a": 5.161, "c": 13.723}, "sites": [["Ni", "3a", 0, 0, 0], ["Sc", "3a", 0, 0, 0.2118], ["Sc", "3a", 0, 0, 0.713], ["Ge", "3a", 0, 0, 0.5048], ["O", "9b", -0.0001, 0.3719, 0.7711], ["O", "9b", 0.0153, 0.7204, 0.5978]], "relaxed_in": "r²SCAN+U (U = 2.4 eV on Ni)", "starting_structure": "a calculated one from the Alexandria database"}, "ground_state": {"method": "r²SCAN+U", "program": "dft", "energy_above_hull_meV_per_atom": 67, "magnetic_order": "antiferromagnetic"}, "notes_on_the_results": {"notes": ["In the calculated order, spins are parallel out to 5.16 Å, and opposed in all of the Ni–Ni pairs at 5.46 Å and in all at 7.51 Å. The real crystal's pattern can be another.", "It isn't an altermagnet, since a translation takes one spin's atoms to the other's, which makes the two spins' bands the same at every k-point. None of the orders that were searched is one."]}}